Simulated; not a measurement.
{"formula": "VCr6Mn2", "space_group": "C2/m", "property": "altermagnetism and spin splitting", "method": {"name": "r²SCAN", "program": "dft", "known_error": "Its classing of a given order agreed with a second analysis for all 137 antiferromagnets in our tests, so it is as sure as the calculated order and structure."}, "notes": ["The remaining notes are on the crystal's structure and ground state.", "r²SCAN puts the magnetic metals Cr, Fe and Co too low in energy beside many of their compounds, so one that has been made can seem unstable, most of all where that element is among its competing phases.", "r²SCAN can give a metal moments that are too large, or that the real one lacks, and can choose the wrong order.", "r²SCAN's large moments on Cr made several metals' volumes over 5% too large in our tests."], "structure": {"cell": {"a": 9.403, "b": 2.958, "c": 9.23, "beta": 112.69}, "sites": [["V", "2a", 0, 0, 0], ["Cr", "4i", 0.0027, 0, 0.6788], ["Cr", "4i", 0.3357, 0, 0.4574], ["Cr", "4i", 0.3352, 0, 0.1024], ["Mn", "4i", 0.3326, 0, 0.7699]], "relaxed_in": "r²SCAN", "starting_structure": "a calculated one from the Alexandria database"}, "values": {"is_altermagnet": false, "largest_spin_moment_within_a_sphere_μB": 3.05}, "ground_state": {"method": "r²SCAN", "program": "dft", "energy_above_hull_meV_per_atom": 273, "magnetic_order": "antiferromagnetic"}, "notes_on_the_results": {"notes": ["In the calculated order, spins are opposed in all of the Cr3–Cr3 pairs at 2.45 Å and in all of the Cr1–Cr3 pairs at 2.49 Å. An element's sites are numbered as they come in the structure. The real crystal's pattern can be another.", "It isn't an altermagnet, since an inversion takes one spin's atoms to the other's, which makes the two spins' bands the same at every k-point. None of the orders that were searched is one."]}}